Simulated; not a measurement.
{"formula": "Sc2Pd3Al9", "space_group": "C2/c", "property": "orbital make-up of the electronic states", "method": {"name": "r²SCAN, with Löwdin's projections of the states", "program": "our DFT code", "known_error": "In our tests on 61 crystals, our DFT code and VASP agreed within 0.05 eV on a centre and 1 point on a share nine times in ten, but another choice of orbitals often changes a share by 10 to 60% of itself, and typically moves a centre by 0.1 eV, or by 0.3 for an early metal's d and 0.7 for a metal's p."}, "notes": ["Our DFT code projects the states on free atoms' orbitals, made orthogonal by Löwdin's method, and our own script averages over energy, so counts and shares are approximate.", "A shell's centre is the mean energy of the middle 80% of its filled states, over all its element's atoms, and its marks are the means around their 10% and 90% points. Its count includes its share of the bonds, so a formally empty shell has one too.", "Energies are from the Fermi level, and states are counted down to −12 eV, or −17 for Sc 3d and Al 3p. A shell may have gaps between its marks, so its centre is a mean and needn't be a level. Weight in a distant band can pull a mark far out, and the centre too.", "Densities of states are of both spins, and are converged to about 5%, except beside narrow peaks and in dips. Those at the Fermi level are averaged over about 0.1 eV, so beside a steep edge they take in its tail.", "The rest of the states lies in shells that aren't named, such as most elements' outer s, or in no orbital, as between the atoms. Most metals' empty p shells aren't projected on, so their neighbours' counts and shares take in part of that weight.", "The d shell of Sc is wide enough to take in part of the neighbours' states, so its weight in the filled states and at the Fermi level can be too high."], "caution": "The crystal's structure or ground state is in some doubt; see the notes after the results.", "values": {"filled_shells": {"Sc 3d": {"electrons_per_atom": 2.1, "centre_eV": -2.18, "lower_mark_eV": -5.9, "upper_mark_eV": -0.3}, "Pd 4d": {"electrons_per_atom": 9.3, "centre_eV": -5.1, "lower_mark_eV": -6.4, "upper_mark_eV": -3.4}, "Al 3p": {"electrons_per_atom": 2.2, "centre_eV": -4.29, "lower_mark_eV": -8.4, "upper_mark_eV": -1.4}}, "states_at_the_fermi_level_per_eV_per_atom": 0.32, "mean_states_per_eV_per_atom_in_ranges_from_the_fermi_level": {"−1.5 to 0 eV": 0.23, "−0.3 to 0 eV": 0.27, "0 to 0.3 eV": 0.41, "0 to 1.5 eV": 0.55}, "shares_at_the_fermi_level_percent": {"Sc 3d": 45, "Al 3p": 32, "Pd 4d": 11, "the rest": 13}, "states_at_the_fermi_level_per_eV_per_atom_of_its_element": {"Sc 3d": 1.01, "Pd 4d": 0.16, "Al 3p": 0.16}}, "structure": {"cell": {"a": 13.074, "b": 7.521, "c": 10.195, "beta": 115.21}, "sites": [["Sc", "8f", 0.1691, 0.0838, 0.25], ["Pd", "4c", 0.25, 0.25, 0], ["Pd", "8f", 0.086, 0.2417, 0.5004], ["Al", "4e", 0, 0.3679, 0.25], ["Al", "8f", 0.0574, 0.08, 0.9213], ["Al", "8f", 0.1053, 0.3133, 0.7482], ["Al", "8f", 0.106, 0.4141, 0.0646], ["Al", "8f", 0.2256, 0.4152, 0.4238]], "relaxed_in": "r²SCAN", "starting_structure": "a calculated one from the Alexandria database"}, "ground_state": {"method": "r²SCAN", "program": "our DFT code", "energy_above_hull_meV_per_atom": 13, "magnetic_order": "ferromagnetic"}, "notes_on_the_results": {"notes": ["Within 1.5 eV of the Fermi level the density of states, per eV and atom and averaged over about 0.1 eV, is highest (0.69) at +0.55 eV. Within 1.5 eV of the Fermi level it is lowest (0.079) at −0.45 eV.", "The remaining notes are on the crystal's structure and ground state.", "DFT often gives a metal weak moments that the real one lacks, so this one's may not be real."]}, "run_times": {"this_property": ["Our DFT code, r²SCAN single point with density of states (28 atoms, 144 k-points, 847-point k-mesh for the density of states, spin-polarised): 4.4 min on 16 vCPUs (AMD EPYC)."]}}